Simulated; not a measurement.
{"formula": "Cu2(AsO4)Cl", "space_group": "P2_1/m", "property": "refractive index and optical absorption", "method": {"name": "r²SCAN by independent particles, moved to HSE06's gap, without excitons, local fields, phonons or spin–orbit coupling", "program": "dft", "known_error": "We have no test on magnets, and in our tests on 54 other crystals with direct gaps over 1.2 eV, it missed the refractive index measured below the gap by 3% on average."}, "notes": ["The onsets share the error of HSE06's gap. In our tests on nine magnetic oxides of copper, HSE06's gap was always wider than the measured one, by 1.4 eV on average.", "The remaining notes are on the crystal's structure and ground state.", "r²SCAN can choose the wrong magnetic order, or give one to a crystal that really has none."], "caution": "Some of these results are doubtful; see the notes after them.", "structure": {"cell": {"a": 5.259, "b": 6.696, "c": 6.388, "beta": 93.31}, "sites": [["Cu", "2a", 0, 0, 0], ["Cu", "2e", 0.3846, 0.25, 0.2427], ["As", "2e", 0.5369, 0.25, 0.7577], ["O", "2e", 0.3125, 0.25, 0.941], ["O", "2e", 0.3637, 0.25, 0.5335], ["O", "4f", 0.2695, 0.5453, 0.2139], ["Cl", "2e", 0.8484, 0.25, 0.2263]], "relaxed_in": "r²SCAN", "starting_structure": "a calculated one from the Materials Project"}, "values": {"refractive_index_at_long_wavelengths": 1.94, "electronic_permittivity": 3.77, "refractive_index_at_589_nm": 2.01, "refractive_index_at_589_nm_by_polarisation": {"along b": 1.96, "at 26° from a": 1.98, "at 29° from c": 2.09}, "birefringence_at_long_wavelengths": 0.113, "birefringence_at_589_nm": 0.138, "abbe_number": 17, "onset_of_direct_absorption_at_1_per_μm_eV": 3.66, "onset_above_band_gap_eV": 0.48, "onset_of_direct_absorption_at_10_per_μm_eV": 3.79, "direct_absorption_at_589_nm_per_μm": 0, "efficiency_of_an_ideal_solar_cell_0.5_μm_thick_by_direct_absorption_percent": 1.2}, "ground_state": {"method": "r²SCAN", "program": "dft", "energy_above_hull_meV_per_atom": 34, "magnetic_order": "antiferromagnetic"}, "notes_on_the_results": {"notes": ["Every transition is moved up by 2.43 eV, which makes the least direct gap 3.30 eV, as in HSE06. The band gap in HSE06 is 3.18 eV, and without phonons nothing is absorbed between the two.", "The transition across r²SCAN's least direct gap is forbidden or nearly so: its Kane energy 2|p|²/m is under 0.01 eV. No transition at that point up to 3.0 eV higher has a mean Kane energy of 1 eV.", "Direct absorption that is under 1 per μm, but can still matter in a thick piece, begins at the least direct gap of 3.30 eV.", "Some polarisation reaches 1 per μm at 3.32 eV, but from 3.46 to 3.64 eV none does, and only at 3.67 eV do they all. The first polarisation lies at 43° from c and the last at 24° from a, 19° apart. In between, the strongest absorption falls back to 0.71 per μm, at 3.61 eV.", "Up to 10 eV, the mean ε₂, smoothed, has peaks of 4.1 at 4.6 eV and 2.2 at 7.9 eV.", "Sunlight (AM1.5G) offers 1.1 mA/cm² above the band gap of 3.18 eV, of which a film 500 nm thick on a mirror, with no reflection at its front, absorbs 0.5 by direct transitions. With only the radiative loss of a perfect absorber with that gap, a film's efficiency would be 1.2%. That is as uncertain as the absorption near the edge.", "The shift exceeds the gap that it corrects, so the strength of the absorption near the edge is uncertain. Where that absorption is strong, the index is uncertain too, even at long wavelengths. In a magnet one shift for all transitions is crude, and those within an ion's own shell, which colour many such crystals, are missing. Local fields, which are strong in a molecule or a molecular ion, would lower the index most along its bonds, and can halve the birefringence.", "A weaker band lies below the main absorption, and the onset at 1 per μm may be either's.", "The remaining notes are on the crystal's structure and ground state.", "Without a U, the gap in r²SCAN of a compound with moments on an open d shell can be several times too narrow."]}, "run_times": {"this_property": ["HSE06 single point with band energies (32 atoms, 16 k-points, bands at 6 k-points, spin-polarised): 2.0 min on 16 vCPUs (AMD EPYC).", "r²SCAN single point with independent-particle optics, 2 runs (32 atoms, 84 k-points, spin-polarised): 48 s (1 k-point for the optics, 41 empty bands) and 38 min (96 empty bands) on 16 vCPUs (AMD EPYC).", "Together these used 11 vCPU-hours."]}}